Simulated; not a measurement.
{"formula": "Ac3VN5", "space_group": "I4/mcm", "property": "magnetic ground state among collinear orders", "method": {"name": "r²SCAN", "program": "dft", "known_error": "On metals with no moment on V to Ni or in an f shell in our tests, it told rightly whether a magnet has a net moment or is an antiferromagnet in 4 of 7, gave moments to 7 of 18 that have no magnetic order, and made weak magnets' moments several times too large."}, "notes": ["The moments are spins alone, and a site's is that within a sphere whose radius is about 0.4 of its atom's shortest bond.", "A label such as N1 counts that element's sites, in the structure's order.", "The values with spin–orbit coupling rest on a further run, with no atom moved and the spins started along c. All the others leave it out.", "r²SCAN can give a metal moments that are too large, or that the real one lacks, and can choose the wrong order."], "caution": "Some of these results are doubtful; see the notes after them.", "values": {"magnetic_order": "ferromagnetic", "kind_of_order_is_decided_in_this_method": true, "net_moment_μB_per_formula_unit": 0.99, "magnetisation_T": 0.078, "site_moments_μB": {"V": -0.04, "N1": 0.54, "N2": 0.09}, "spin_polarisation_at_fermi_level_percent": -90, "with_spin_orbit": {"sizes_of_spin_moments_μB": {"N": {"from": 0.08, "to": 0.53}}, "net_spin_moment_μB_per_formula_unit": 0.95}, "without_it_on_the_same_k_points": {"sizes_of_spin_moments_μB": {"N": {"from": 0.09, "to": 0.54}}, "net_spin_moment_μB_per_formula_unit": 1.0}, "list_of_orders": [{"order": "parallel spins", "energy_meV_per_magnetic_atom": 0}, {"order": "spins opposed in none of the N1–N1 pairs at 5.05 Å and all at 5.82 Å", "energy_meV_per_magnetic_atom": 14.0}, {"order": "spins opposed in 1/4 of the N1–N1 pairs at 5.05 Å and none at 5.82 Å", "energy_meV_per_magnetic_atom": 28}, {"order": "spins opposed in half of the N1–N1 pairs at 5.05 Å and none at 5.82 Å (0.3 μB on N)", "energy_meV_per_magnetic_atom": 48}]}, "structure": {"cell": {"a": 7.138, "c": 11.645}, "sites": [["Ac", "4a", 0, 0, 0.25], ["Ac", "8h", 0.1751, 0.6751, 0], ["V", "4b", 0, 0.5, 0.25], ["N", "4c", 0, 0, 0], ["N", "16l", 0.1399, 0.6399, 0.3461]], "relaxed_in": "r²SCAN", "starting_structure": "a calculated one from the Alexandria database"}, "ground_state": {"method": "r²SCAN", "program": "dft", "energy_above_hull_meV_per_atom": 0}, "notes_on_the_results": {"notes": ["By their coarse meshes of k-points, the list's energies can be several meV off.", "The polarisation is averaged over about 0.1 eV, and is negative since it favours the minority spin.", "This is the lowest state found from nine collinear starts. The list's distances and energies, per magnetic atom, are from rougher runs with fewer k-points, on the structure relaxed from parallel spins. With the full k-points, and relaxed only where that promised a gain, the best other state lies 18.5 meV per magnetic atom higher. The list leaves out further states, from +49 up. The atoms that count as magnetic here are 1/5 of the N.", "The majority spin has a gap of 1.90 eV, with the Fermi level within 0.05 eV of its lower edge."]}}